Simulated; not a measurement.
{"formula": "Y2Pt2Si3", "space_group": "Cmcm", "property": "electric field gradients and quadrupole couplings", "method": {"name": "r²SCAN", "program": "dft", "known_error": "These runs use's own PAW data, which differ from the ground state's."}, "notes": ["The gradients are for atoms at rest. Vzz is the tensor's principal value of largest size. A site's number counts its element's sites in the structure's order.", "Spin–orbit coupling is left out, which can move the gradients at and beside Pt. In our tests it moved some heavy elements' by next to nothing, and Bi's in Bi₂Se₃ by over half.", "We haven't compared a gradient at Pt with measurement, so the known error doesn't cover it."], "caution": "Some of these results are doubtful; see the notes after them.", "values": {"sites": {"Y1": {"Vzz_1e21_V_per_m2": 1.41, "asymmetry": 0.8}, "Y2": {"Vzz_1e21_V_per_m2": -1.1, "asymmetry": 0.1}, "Pt": {"Vzz_1e21_V_per_m2": -13.8, "asymmetry": 0.12, "Vzz_axis": "at 43° to its shortest bond (to Si)"}, "Si1": {"Vzz_1e21_V_per_m2": 1.1, "asymmetry": 0.97}, "Si2": {"Vzz_1e21_V_per_m2": 2.4, "asymmetry": 0.67}}}, "structure": {"cell": {"a": 4.159, "b": 17.538, "c": 6.892}, "sites": [["Y", "4c", 0, 0.0549, 0.25], ["Y", "4c", 0, 0.8471, 0.25], ["Pt", "8f", 0, 0.3086, 0.5465], ["Si", "4c", 0, 0.2262, 0.25], ["Si", "8f", 0, 0.4398, 0.072]], "relaxed_in": "r²SCAN", "starting_structure": "a calculated one from the Alexandria database"}, "ground_state": {"method": "r²SCAN", "program": "dft", "energy_above_hull_meV_per_atom": 77, "magnetic_order": "none"}, "notes_on_the_results": {"notes": ["Among the atoms of Pt, Vzz lies along 2 different directions.", "By Löwdin's projections in the DFT code, Pt's d orbitals hold 8.98 electrons, and dxy + dx²−y² − (dxz + dyz)/2 − dz² is +0.03, with z along the axis of Vzz. These counts move charge from anions to cations, so they compare only between sites with like neighbours, and to about 0.03 electron. A positive imbalance makes Vzz more positive, but uneven p orbitals, which aren't counted, often outweigh it.", "The gradient at Pt is what is left of large parts that cancel.", "At Y1, Y2, Si1 and Si2, a coarser mesh of k-points may change the gradient by up to a quarter, or by 0.04 × 10²¹ V/m² where it is small.", "Where the asymmetry is near 1, Vzz's sign and axis say little."]}, "run_times": {"this_property": ["r²SCAN single point with electric field gradients (14 atoms, 750 k-points): 78 s on 4 vCPUs (Intel Xeon).", "r²SCAN single point with electric field gradients on a coarser k-mesh as a check (14 atoms, 360 k-points): 82 s on 4 vCPUs (Intel Xeon).", "r²SCAN single point (14 atoms, 360 k-points): 12 s on 16 vCPUs (AMD EPYC).", "Together these used 14 vCPU-minutes."]}}